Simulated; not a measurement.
{"material": "amorphous Sb₁₈Ge₁₅Se₆₇", "nominal_atomic_percent": {"Ge": 15.0, "Sb": 18.0, "Se": 67.0}, "how_its_cells_were_made": "A learned potential (a NEP) cooled 6 melts of about 100 atoms (starting temperature 1200 K) at 0.7 K/ps, under 0.3 GPa, and another, PET-MAD, annealed them. VASP, in r²SCAN+rVV10 without spin, then relaxed each glass's atoms and volume at 0 K. The melts were cooled under a load, which was chosen to bring six trial glasses near their measured densities. So fast a quench leaves more disorder than a real glass has, and the composition may really crystallise or unmix.", "cell": "Number 2 of 5. One cell's values scatter about the glass's.", "atoms_in_the_cell": {"Ge": 15, "Sb": 18, "Se": 67}, "structure": {"method": "A learned potential's quench, last relaxed in r²SCAN+rVV10 by our DFT code.", "cubic_cell_side_angstrom": 14.683, "positions_angstrom": {"Ge": [[2.39, 12.23, 13.77], [6.23, 6.96, 7.69], [2.24, 5.46, 12.12], [8.17, 9.63, 11.93], [11.74, 4.4, 10.44], [4.69, 2.06, 8.03], [6.31, 1.63, 10.64], [0.56, 1.83, 3.03], [9.42, 11.55, 0.16], [10.08, 13.02, 6.29], [13.71, 1.49, 10.44], [4.02, 1.56, 2.3], [1.2, 11.19, 7.36], [1.34, 13.2, 10.16], [12.99, 11.24, 5.09]], "Sb": [[4.22, 9.12, 5.29], [9.92, 2.95, 2.17], [6.17, 2.14, 4.83], [1.4, 4.68, 8.71], [11.16, 7.13, 8.79], [9.44, 0.29, 8.73], [8.33, 6.4, 4.94], [1.67, 5.13, 3.07], [6.49, 2.07, 14.46], [12.75, 7.48, 5.15], [13.15, 1.76, 0.55], [1.3, 11.67, 2.64], [10.42, 1.39, 12.35], [1.18, 7.9, 0.25], [5.47, 7.84, 11.27], [4.65, 10.18, 0.43], [6.73, 12.85, 5.08], [9.16, 9.65, 3.51]], "Se": [[3.47, 3.95, 7.27], [1.7, 9.79, 5.54], [2.58, 6.39, 5.3], [2.85, 9.52, 2.29], [3.69, 7.07, 0.54], [10.36, 9.91, 11.03], [0.91, 2.93, 0.98], [0.39, 5.87, 13.49], [4.45, 11.79, 5.37], [12.35, 2.68, 8.91], [6.84, 9.78, 10.02], [12.04, 9.59, 6.52], [4.59, 0.57, 6.21], [14.22, 11.66, 10.41], [6.22, 5.85, 9.75], [2.34, 0.26, 3.32], [12.44, 14.54, 11.57], [10.0, 9.46, 1.08], [0.31, 3.56, 4.63], [6.71, 4.3, 1.08], [2.24, 3.13, 11.5], [2.21, 14.03, 12.22], [4.52, 8.6, 7.82], [0.35, 11.96, 0.24], [11.37, 12.3, 13.73], [7.16, 7.95, 3.25], [11.2, 12.56, 4.26], [4.16, 0.87, 9.98], [10.43, 0.62, 0.13], [8.28, 11.47, 6.66], [13.72, 10.37, 3.02], [10.61, 7.25, 3.59], [12.21, 3.94, 1.65], [4.39, 3.56, 3.53], [7.12, 11.55, 2.7], [2.32, 6.68, 10.11], [11.7, 3.66, 12.71], [2.88, 12.47, 8.47], [6.41, 3.39, 12.19], [7.6, 11.49, 13.32], [13.34, 0.44, 2.81], [9.66, 5.25, 9.76], [0.84, 6.54, 6.85], [11.33, 13.2, 8.26], [6.04, 5.45, 5.88], [11.77, 5.69, 6.73], [9.04, 3.98, 4.45], [7.41, 14.38, 11.43], [7.43, 7.66, 13.01], [6.1, 0.5, 2.78], [14.36, 12.73, 6.34], [0.35, 9.85, 9.14], [3.19, 10.15, 12.93], [0.65, 0.52, 9.03], [11.76, 10.11, 12.89], [8.57, 13.18, 1.67], [4.12, 12.76, 0.62], [3.9, 1.88, 14.65], [7.54, 13.27, 9.32], [14.58, 3.0, 12.09], [14.57, 6.84, 2.27], [8.96, 4.57, 0.44], [13.15, 6.29, 10.35], [9.17, 0.53, 6.14], [4.27, 5.63, 13.4], [7.0, 2.6, 8.57], [8.4, 7.9, 7.1]]}}, "density": {"method": "The volume that VASP's r²SCAN+rVV10 gave after the learned potential's quench.", "known_error": "It was about 4% under the measured density in 32 chalcogenide glasses and films.", "g_per_cm3": 4.5}, "thermal_conductivity": {"method": "Calculated by the harmonic theory of Allen and Feldman, in r²SCAN+rVV10 without spin, by our plane-wave PAW DFT code. That relaxed the cell's atoms again at its volume, to 0.003 eV/Å, and found its force constants by perturbation theory, at 300 eV and Γ. They were interpolated to 4×4×4 wavevectors, with the long-ranged forces of the Born charges. A mode's diffusivity sums its couplings to the others by the heat flux, and we gave that sum's delta function a Gaussian's standard deviation of 0.37 meV, which is four spacings of the lower half of the modes. The modes have Bose–Einstein statistics, and the structure is frozen at every temperature. Anharmonicity, the long free paths of sound waves, any electrons' heat and a film's interfaces are left out.", "known_error": "It usually reads low, and it failed its check on changes. For about 35 chalcogenide glasses and films at room temperature, it gave a median of about 0.75 of the measured value, and 0.6 to 1.15 for eight in ten. Most bulk selenides read about 0.7, as did Ge₂Sb₂Te₅, the best-measured film, while one laboratory's films and two Te-rich glasses mostly read high. It followed the changes among bulk Ge–Ga–Se glasses, but among like tellurides it did worse than assuming none. Other temperatures are unchecked, and many such glasses soften or crystallise below 600 K.", "at_300_k_w_per_m_k": 0.135, "along_x_y_and_z_at_300_k_w_per_m_k": [0.132, 0.12, 0.153], "by_temperature_w_per_m_k": {"100 K": 0.122, "150 K": 0.129, "200 K": 0.133, "250 K": 0.134, "300 K": 0.135, "400 K": 0.136, "500 K": 0.137, "600 K": 0.137}}, "dielectric_response": {"method": "Perturbation theory in r²SCAN+rVV10 by our DFT code, on one shifted k-point, with the ions' part from the harmonic modes at Γ. One soft mode can dominate that part in a cell.", "known_error": "These weren't checked against measurements, and defect levels in a quenched cell's gap can inflate them. In 99 chalcogenide cells the electronic constant was a median 6% above that of a method in VASP, and the static one 9%. In this cell, the program warned that the k-points may be too few for this response.", "electronic_dielectric_constant": 7.7, "static_dielectric_constant": 13.2, "mean_born_charges_e": {"Ge": 2.48, "Sb": 2.88, "Se": -1.33}}, "notes_on_the_results": {"remarks": ["One melt gave no relaxation. The relaxation stalled."]}, "run_times": ["r²SCAN+rVV10 relaxation, perturbation theory with a field and Allen–Feldman sums in our DFT code (100 atoms): 1,060 s on 16 vCPUs (AMD EPYC)."]}